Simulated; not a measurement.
{"formula": "FeSi", "space_group": "P2_13", "property": "the optical frequencies, with the atoms that move in each", "method": {"name": "lattice dynamics at Γ, starting from the crystal as relaxed in BLYP", "program": "our DFT code", "run_in": "BLYP", "as_run": ["Our DFT code calculated the vibrations at Γ by perturbation theory in BLYP, for the relaxed crystal."], "in_general": "The harmonic frequencies at the zone centre of the primitive cell are calculated in the ground state's own method and magnetic order, for a metal or an insulator. They leave out the longitudinal shift, anharmonicity and the rest of the zone, so they can't show that a crystal is stable. Against 15 or more crystals' measurements, r²SCAN's and HSE06's highest frequency was typically 2 or 3% off, more if soft. Our DFT code gives the force constants, or VASP the forces on displaced atoms, from which our own scripts take them. The scripts impose the crystal's symmetry and the acoustic sum rule, and find the modes."}, "notes": ["Our DFT code calculated the vibrations at Γ by perturbation theory in BLYP, for the relaxed crystal."], "structure": {"cell": {"a": 4.52}, "sites": [["Fe", "4a", 0.1191, 0.1191, 0.1191], ["Si", "4a", 0.4118, 0.4118, 0.4118]], "relaxed_in": "BLYP", "starting_structure": "a calculated one from the Materials Project"}, "values": {"lowest_optical_vibration_at_Γ_in_cm⁻¹": 195, "highest_vibration_at_Γ_without_the_longitudinal_shift_in_cm⁻¹": 432}, "notes_on_the_results": {"notes": ["Optical vibrations at Γ in cm⁻¹, each with the element that has the largest share of its kinetic energy: 195 (×2, 53% Fe), 208 (98% Fe), 211 (×3, 63% Fe), 283 (×3, 60% Fe), 309 (×3, 50% Fe), 310 (×2, 53% Si), 328 (×3, 58% Si), 374 (98% Si), 432 (×3, 82% Si). In a polar crystal these are the transverse frequencies.", "Each element's frequency in cm⁻¹, if one of its atoms moved in every primitive cell, all in step, with the other atoms held, as a root mean square over sites and directions: Fe 256 and Si 318. The root mean square of all the frequencies at Γ, with the three acoustic ones as zero, is 288 cm⁻¹."]}, "run_times": {"this_calculation": ["Our DFT code, BLYP DFPT Γ-point phonons with their ground state (8 atoms, 432 k-points): 36 s on 16 vCPUs (AMD EPYC)."]}}